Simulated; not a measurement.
{"formula": "C16H17ClN4OS", "space_group": "P-1", "property": "effective masses", "method": {"name": "r²SCAN+rVV10 without spin–orbit coupling or phonons, as the bare bands' conductivity masses, averaged over each edge's carriers at 300 K", "program": "The DFT code and BoltzTraP2 26.3.1"}, "notes": ["A carrier's mass is the harmonic mean over directions.", "The distance to the next band is the least at one k-point, among the states within 0.1 eV of the edge.", "A density-of-states mass gives the effective density of states at 300 K, and can lie under the conductivity mass where a band isn't parabolic.", "Values are capped at 50 mₑ. A heavier mass is only rough, and the interpolation's noise can make it far too light.", "Coordinates of k are in the reciprocal axes of the conventional cell.", "The remaining notes are on the crystal's structure and ground state.", "In a crystal of molecules, the gap in r²SCAN+rVV10 was typically 35 to 45% narrower than by G₀W₀ in our tests."], "values": {"electron_mass_mₑ": 9.6, "electron_masses_by_direction_mₑ": {"at 12° from [110]": 6.6, "at 23° from [1−10]": 6.8, "at 3° from the normal to the ab plane": "over 50"}, "electron_density_of_states_mass_mₑ": 6.6, "effective_density_of_conduction_states_at_300_K_per_cm3": 4.3e+20, "conduction_bottom_at": "zone-boundary point k = (0.5, 0.5, 0)", "distance_to_the_next_conduction_band_eV": 0.01, "hole_mass_mₑ": 11, "hole_masses_by_direction_mₑ": {"along a": 4.0, "at 7° from b": "over 50", "normal to the ab plane": "over 50"}, "hole_density_of_states_mass_mₑ": 6.7, "effective_density_of_valence_states_at_300_K_per_cm3": 4.3e+20, "valence_top_at": "zone-boundary point k = (0, 0.5, 0)", "distance_to_the_next_valence_band_eV": 0.05}, "structure": {"cell": {"a": 5.803, "b": 11.102, "c": 13.603, "alpha": 71.44, "beta": 84.07, "gamma": 84.13}, "sites": [["C", "2i", -0.0084, 0.1329, 0.1937], ["C", "2i", 0.0517, 0.3464, 0.7005], ["C", "2i", 0.0629, 0.3391, 0.8853], ["C", "2i", 0.0721, 0.6088, 0.2117], ["C", "2i", 0.097, 0.4626, 0.2446], ["C", "2i", 0.1447, 0.2911, 0.4177], ["C", "2i", 0.1904, 0.1134, 0.1274], ["C", "2i", 0.2253, 0.399, 0.3419], ["C", "2i", 0.2466, 0.0062, 0.095], ["C", "2i", 0.2363, 0.4159, 0.1615], ["C", "2i", 0.2655, 0.2301, 0.5052], ["C", "2i", 0.3075, 0.2251, 0.1017], ["C", "2i", 0.4014, 0.8914, 0.6793], ["C", "2i", 0.4313, 0.4447, 0.3552], ["C", "2i", 0.4463, 0.6146, 0.5576], ["C", "2i", 0.4697, 0.2779, 0.5164], ["H", "2i", -0.0137, 0.254, 0.4077], ["H", "2i", 0.0751, 0.5736, 0.7426], ["H", "2i", 0.0601, 0.2427, 0.722], ["H", "2i", 0.0353, 0.615, 0.3715], ["H", "2i", 0.0277, 0.6364, 0.0483], ["H", "2i", 0.0883, 0.2355, 0.9071], ["H", "2i", 0.2339, 0.3775, 0.871], ["H", "2i", 0.2304, 0.3742, 0.6849], ["H", "2i", 0.1995, 0.148, 0.5649], ["H", "2i", 0.2453, 0.6448, 0.1934], ["H", "2i", 0.3168, 0.8959, 0.6102], ["H", "2i", 0.2883, 0.5777, 0.5469], ["H", "2i", 0.4365, 0.7922, 0.7248], ["H", "2i", 0.4183, 0.7989, 0.9974], ["H", "2i", 0.459, 0.6493, 0.976], ["H", "2i", 0.4966, 0.528, 0.2967], ["H", "2i", 0.4384, 0.0603, 0.343], ["O", "2i", 0.3999, 0.4692, 0.1074], ["N", "2i", -0.0164, 0.2425, 0.2116], ["N", "2i", 0.1785, 0.3005, 0.1548], ["N", "2i", 0.2862, 0.9145, 0.0708], ["N", "2i", 0.5003, 0.2593, 0.0424], ["S", "2i", 0.221, 0.9738, 0.7574], ["Cl", "2i", 0.3758, 0.7976, 0.3747]], "relaxed_in": "r²SCAN+rVV10", "starting_structure": "a measured one from the Crystallography Open Database"}, "ground_state": {"method": "r²SCAN+rVV10", "program": "dft", "energy_above_hull_meV_per_atom": 247, "magnetic_order": "none"}, "notes_on_the_results": {"notes": ["Electrons, whose edge lies at the zone-boundary point k = (0.5, 0.5, 0): 6.63 mₑ at 12° from [110], 6.79 at 23° from [1−10] and 74 at 3° from the normal to the ab plane, with a harmonic mean of 9.63. Their density-of-states mass, with all bands and valleys, is 6.62 mₑ. At the edge's own wavevector, the next band lies 0.11 eV higher. Among the states within 0.1 eV of the edge, that vertical distance falls to about 0.01 eV.", "Holes, whose edge lies at the zone-boundary point k = (0, 0.5, 0): 3.97 mₑ along a, 55 at 7° from b and 840 normal to the ab plane, with a harmonic mean of 11.1. Their density-of-states mass, with all bands and valleys, is 6.69 mₑ. At the edge's own wavevector, the next band lies 0.14 eV lower. Among the states within 0.1 eV of the edge, that vertical distance falls to about 0.05 eV.", "The remaining notes are on the crystal's structure and ground state.", "Its volume ends 7% smaller than in the measured structure from which it began. The calculation leaves out thermal and zero-point expansion."], "on_the_method": {"known_error": "We have no test on crystals of molecules or on bands as narrow as its electrons' and holes', whose masses depend strongly on the functional, and whose real carriers often hop as small polarons."}}, "run_times": {"this_property": ["r²SCAN+rVV10 single point with band energies, 4 runs (80 atoms, 12 k-points): from 31 s (bands at 42 k-points) to 2.8 min (bands at 320 k-points) on 16 vCPUs (Intel Xeon), summing to 8.0 min.", "BoltzTraP2, band interpolation and Boltzmann transport (80 atoms, 6 bands, 257 irreducible k-points): 2 s on 4 vCPUs (AMD EPYC).", "Together these used 2.1 vCPU-hours."]}}